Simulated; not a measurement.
{"formula": "Y2Pd2Zn3", "space_group": "C2/m", "property": "optical response and colour of a metal", "method": {"name": "r²SCAN", "program": "dft", "known_error": "In our tests on 21 metals, its reflectance near 633 nm missed the measured one by 4 percentage points in the median, but by 19 to 28 in copper, TiN and AuAl₂, and in an earlier test by 38 in VN."}, "notes": ["The spectrum is that of independent particles, without local fields or spin–orbit coupling. The free electrons' damping isn't calculated, but taken as 0.1 eV. The transitions between bands are smeared by 0.1 eV, and their lifetimes, which would smooth peaks and dips, are left out.", "A reflectance is a flat surface's at normal incidence, and the colour is that of its mirror reflection in daylight. They and ε are means over polarisations. The film is free-standing and has that mean ε, and the sunlight is AM1.5G. The sphere is far smaller than the wavelength, and a value for a range is a mean over photon energy.", "The lowest plasmon is taken as the first energy at which ε₁ rises through zero with an ε₂ under 2, or under 5 if that zero is sharp. The strongest peak of energy loss can lie far higher. Over 8 eV ε₁ often grazes zero, so the plasmon can be many eV wide, and another zero could have counted. Its energy hasn't been tested against measurement."], "values": {"unscreened_plasma_energy_of_free_electrons_eV": 4.3, "least_unscreened_plasma_energy_over_polarisations_eV": 3.39, "polarisation_of_plasmon_and_onset": "in the direction in which the crystal conducts best", "lowest_plasmon_eV": 12.86, "interband_onset_eV": null, "reflectance_percent": {"450 nm": 51, "550 nm": 60, "633 nm": 63, "650 nm": 63}, "permittivity_at_633_nm": {"ε1": -8.2, "ε2": 17}, "interband_ε2": {"0.5 eV": 67, "0.75 eV": 60, "1 eV": 43, "1.25 eV": 30, "1.5 eV": 22, "2 eV": 16, "3 eV": 7.5, "5 eV": 6.2}, "plasmonic_quality_−ε1/ε2_at_633_nm": 0.5, "colour_CIELAB": {"L*": 82, "a*": 0, "b*": 8, "C*": 8}, "sunlight_absorbed_by_an_opaque_piece_percent": 36, "daylight_through_a_10_nm_film_percent": 31, "width_of_hyperbolic_range_eV": 0.0, "absorption_of_a_small_sphere_in_water_um2_per_um3": {"400 to 700 nm": 25, "700 to 1350 nm": 4.8}, "mean_interband_ε2_from_800_to_2500_nm": 43}, "structure": {"cell": {"a": 9.653, "b": 4.243, "c": 6.894, "beta": 111.82}, "sites": [["Y", "4i", 0.3553, 0, 0.2356], ["Pd", "4i", 0.3603, 0, 0.7966], ["Zn", "2a", 0, 0, 0], ["Zn", "4i", 0.123, 0, 0.4364]], "relaxed_in": "r²SCAN", "starting_structure": "a calculated one from the Alexandria database"}, "ground_state": {"method": "r²SCAN", "program": "dft", "energy_above_hull_meV_per_atom": 20, "magnetic_order": "none"}, "notes_on_the_results": {"notes": ["The free electrons' plasma energy is 4.30 eV (5.1 along b, 4.3 at 7° from c and 3.4 nearly perpendicular to the bc plane). The plasmon is given for light polarised in the direction in which the crystal conducts best. That polarisation's ε₁ first rises through zero at 3.31 eV, but with an ε₂ of 5.0 that is too damped to count as a plasmon. The lowest zero that is sharp, or has little loss, is the plasmon at 12.86 eV.", "Up to 8 eV, the mean ε₂ of the transitions between bands has a local peak of 8.8 at 3.9 eV. For light polarised in the direction in which the crystal conducts best, the ε₂ of the transitions between bands is already over 1 at 0.3 eV, the lowest energy that is looked at, so no onset is given. A clear window, in which it stays under 1 just above the plasmon, is looked for only where the plasmon lies under 5 eV.", "At 633 nm, by axis, ε is −13 + 14i along b, −6.7 + 18i nearly perpendicular to the ab plane and −5.0 + 18i at 9° from a. Depending on the polarisation, the reflectance runs from 57 to 71%, a contrast of 13 points by the unrounded values.", "The absorption of a small sphere of it in water has no strong, clear peak between 0.5 and 5 eV, but rises to 78 μm² per μm³ by 5 eV. The sphere's plasmon needs ε₁ near −3.5 and a small ε₂.", "From 2.52 eV to 4.27 eV, ε₁ is negative for one polarisation and positive for another, and that is the widest of several such stretches. But to count as hyperbolic it has to be larger in size than ε₂ in both, and no such range is 0.05 eV wide. Within that stretch it comes nearest at 3.52 eV, where ε is −2.5 + 6.6i at 40° from a and 3.4 + 9.6i at 18° from c."]}, "run_times": {"this_property": ["r²SCAN single point with independent-particle optics (7 atoms, 480 k-points, 240-point k-mesh for the optics, 107 bands, k·p interpolation between the k-points): 59 s on 4 vCPUs (AMD EPYC)."]}}